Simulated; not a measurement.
{"formula": "CaZn2P2", "space_group": "P-3m1", "property": "an insulator's quasiparticle gap, as photoemission measures it", "method": {"name": "G₀W₀, starting from the crystal as relaxed in r²SCAN", "program": "dft", "settings": {"start": "PBE"}, "as_run": ["G₀W₀ from PBE, by the DFT code, on the structure that r²SCAN relaxed in the DFT code, with the screening's full dependence on frequency and without spin–orbit coupling or phonons."], "by_quantity": ["band gap, least direct gap: G₀W₀ from PBE"], "in_general": "One step of many-body perturbation theory corrects a starting functional's band edges for screened exchange and correlation. Excitons, phonons and spin–orbit coupling, which usually lower absorption edges, are left out. Started from r²SCAN it averaged 0.1 eV above 24 simple solids' measured gaps, and started from HSE06 0.3, scattering by 0.2. From r²SCAN, shallow filled d levels left gaps too narrow, by 1.4 eV in CuCl and 0.5 in ZnO, probably partly because our basis is incomplete. The DFT code calculates the quasiparticle levels. Our own scripts extrapolate them in plane waves and k-points, interpolate the corrections onto the crystal's denser bands, and for heavy atoms may estimate spin–orbit coupling from its effect in r²SCAN.", "caveats": ["One step of GW depends on its start. From PBE it usually leaves gaps too narrow, most with shallow filled d levels, or where it more than doubles PBE's gap."]}, "notes": ["G₀W₀ from PBE, by the DFT code, on the structure that r²SCAN relaxed in the DFT code, with the screening's full dependence on frequency and without spin–orbit coupling or phonons."], "values": {"band_gap_by_G₀W₀_from_PBE_in_eV": 1.63, "least_direct_gap_by_G₀W₀_from_PBE_in_eV": 1.84, "excess_of_the_least_direct_gap_over_the_band_gap_by_G₀W₀_from_PBE_in_eV": 0.21}, "structure": {"cell": {"a": 4.013, "c": 6.812}, "sites": [["Ca", "1a", 0, 0, 0], ["Zn", "2d", "1/3", "2/3", 0.3668], ["P", "2d", "1/3", "2/3", 0.7367]], "relaxed_in": "r²SCAN", "starting_structure": "a measured one from the Crystallography Open Database"}, "notes_on_the_results": {"notes": ["Band gap by G₀W₀: 1.63 eV, indirect, from Γ to M. The least direct gap is 1.84 eV, at Γ.", "In PBE, G₀W₀'s two edge states lie 0.84 eV apart. With bare exact exchange in place of PBE's exchange and correlation they would lie 6.6 eV apart, so screening takes back 4.9 eV. The quasiparticles' weights Z are 0.76 at the top and 0.78 at the bottom.", "Convergence: 144 k-points, with the screening and the empty bands cut off at 100 eV, give an unconverged 1.55 eV. Extrapolating the mesh, from 72 and 144 points, changes that by +0.03 eV. Extrapolating the basis, by runs with harder PAW files and cutoffs of up to 400 eV on a coarser mesh, and by a remainder that is fitted to higher cutoffs in small cells, changes it by +0.06 eV. The numerical error is about ±0.06 eV, mostly from the basis.", "Spin–orbit coupling changes r²SCAN's gap by under 0.02 eV."], "on_the_method": {"caveats": ["The numerical error is about ±0.06 eV, mostly from the basis."], "uncertainty_of_the_calculation": {"band gap": "0.06 eV"}}}, "run_times": {"this_calculation": ["G₀W₀@PBE quasiparticle energies with their ground state, 5 runs (5 atoms): from 4 s (2×2×2 k-mesh, 238 bands, 100 eV screening cutoff) to 6.3 min (144 k-points, 238 bands, 100 eV screening cutoff) on 4 vCPUs, summing to 14 min.", "G₀W₀@PBE quasiparticle energies with their ground state (5 atoms, 2×2×2 k-mesh, 1,756 bands, 400 eV screening cutoff): 3.0 min on 16 vCPUs (AMD EPYC).", "r²SCAN single point with band energies (5 atoms, 144 k-points, bands at 26 k-points): 2 s on 4 vCPUs (AMD EPYC 9R45).", "r²SCAN+SOC single point with band energies (5 atoms, 144 k-points, with a search for the band edges over many further k-points): 8 s on 4 vCPUs (Intel Xeon Platinum 8488C).", "Together these used 1.7 vCPU-hours."]}}